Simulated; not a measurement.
{"formula": "CaGaSbO5", "space_group": "C2/c", "property": "phonon spectrum", "method": {"name": "harmonic phonons by finite displacements in r²SCAN", "program": "Our DFT code for the forces and phonopy 4.13 for the interpolation, with our own scripts for the force constants and sums", "known_error": "In our tests of r²SCAN, 11 of 136 crystals with a measured structure had an imaginary mode, and in 7 crystals whose lowest mode was at 20i to 73i cm⁻¹, VASP's lay within 9 cm⁻¹ of it."}, "notes": ["The LO–TO splitting is from Born charges and ε∞ found by perturbation theory in our DFT code with r²SCAN.", "The zone's boundary is listed only where a wave doubles the cell.", "A negative frequency is an imaginary one.", "Wavevectors q are in the reciprocal axes of the conventional cell. After ≡ comes the shortest equivalent one.", "The values leave out spin–orbit coupling.", "The remaining notes are on the crystal's structure and ground state.", "The gap in r²SCAN is typically 20 to 30% too narrow, by our tests."], "caution": "Some of these results are doubtful; see the notes after them.", "structure": {"cell": {"a": 6.73, "b": 9.093, "c": 7.323, "beta": 114.33}, "sites": [["Ca", "4e", 0, 0.333, 0.25], ["Ga", "4e", 0, 0.6858, 0.25], ["Sb", "4a", 0, 0, 0], ["O", "4e", 0, 0.0781, 0.25], ["O", "8f", 0.1069, 0.2011, 0.6037], ["O", "8f", 0.1917, 0.4472, 0.9219]], "relaxed_in": "r²SCAN", "starting_structure": "a calculated one from the Alexandria database"}, "values": {"has_imaginary_modes": true, "most_imaginary_frequency_cm-1": -16, "most_imaginary_at": "q = (0, 1/2, 0)", "highest_frequency_cm-1": 835, "optical_frequencies_at_gamma_cm-1": [59, 86, 113, 132, 136, 144, 155, 185, 192, 209, 226, 234, 234, 236, 242, 267, 273, 281, 285, 294, 298, 312, 322, 363, 388, 416, 422, 424, 442, 453, 462, 471, 495, 502, 507, 643, 659, 665, 675, 693, 710, 771, 803, 805, 832], "frequencies_at_zone_boundary_cm-1": {"q = (1, 0, 0) ≡ (0, 1, 0)": [19, 71, 88, 111, 133, 140, 152, 160, 172, 176, 200, 204, 206, 211, 220, 241, 245, 250, 256, 258, 259, 260, 306, 307, 327, 333, 371, 382, 390, 421, 427, 434, 459, 485, 495, 511, 512, 552, 644, 673, 674, 706, 726, 767, 769, 799, 808, 822], "q = (1/2, 1/2, 0)": [53, 77, 86, 98, 115, 135, 138, 161, 165, 177, 188, 188, 197, 201, 211, 221, 234, 253, 261, 269, 275, 286, 301, 304, 325, 349, 364, 368, 385, 411, 448, 450, 456, 469, 490, 496, 513, 555, 646, 666, 670, 700, 728, 760, 761, 792, 814, 835], "q = (1/2, 1/2, 1/2)": [70, 83, 93, 99, 118, 127, 147, 160, 160, 175, 183, 184, 198, 209, 220, 237, 243, 243, 252, 261, 279, 285, 317, 318, 323, 340, 350, 358, 391, 409, 447, 450, 457, 463, 488, 503, 513, 547, 660, 667, 687, 690, 702, 728, 787, 796, 822, 834], "q = (0, 0, 1/2)": [70, 70, 76, 76, 117, 117, 137, 137, 171, 171, 183, 183, 206, 206, 223, 223, 238, 238, 269, 269, 292, 292, 298, 298, 356, 356, 373, 373, 425, 425, 441, 441, 451, 451, 475, 475, 512, 512, 658, 658, 679, 679, 720, 720, 800, 800, 831, 831], "q = (1, 0, 1/2) ≡ (0, 1, 1/2)": [80, 80, 120, 120, 132, 132, 160, 160, 174, 174, 189, 189, 190, 190, 229, 229, 247, 247, 261, 261, 283, 283, 301, 301, 337, 337, 367, 367, 414, 414, 421, 421, 466, 466, 494, 494, 535, 535, 673, 673, 687, 687, 727, 727, 785, 785, 826, 826]}, "dispersion_cm-1": {"(ζ, 0, 0)": {"ζ = 0": [0, 0, 0, 59, 87, 113, 132, 136, 144, 155, 188, 192, 211, 226, 234, 236, 242, 243, 267, 281, 282, 285, 298, 302, 312, 363, 372, 388, 418, 422, 424, 442, 453, 462, 495, 502, 507, 526, 643, 659, 675, 678, 693, 756, 803, 805, 811, 832], "ζ = 1/2*": [57, 68, 96, 103, 110, 139, 151, 152, 162, 173, 182, 191, 204, 206, 214, 224, 231, 241, 261, 264, 279, 286, 303, 309, 315, 358, 365, 374, 382, 410, 441, 449, 461, 463, 490, 495, 533, 541, 645, 676, 683, 688, 716, 758, 770, 790, 813, 834], "ζ = 1": [19, 71, 88, 111, 133, 140, 152, 160, 172, 176, 200, 204, 206, 211, 220, 241, 245, 250, 256, 258, 259, 260, 306, 307, 327, 333, 371, 382, 390, 421, 427, 434, 459, 485, 495, 511, 512, 552, 644, 673, 674, 706, 726, 767, 769, 799, 808, 822]}, "(0, ζ, 0)": {"ζ = 0": [0, 0, 0, 59, 86, 113, 132, 136, 145, 155, 185, 192, 209, 226, 234, 236, 237, 253, 267, 273, 285, 286, 294, 312, 321, 322, 363, 406, 416, 422, 424, 449, 453, 471, 485, 495, 507, 550, 643, 659, 665, 675, 710, 771, 787, 805, 805, 832], "ζ = 1/2": [-16, 56, 70, 93, 125, 133, 141, 156, 165, 171, 173, 190, 200, 211, 223, 224, 241, 242, 262, 275, 279, 289, 303, 308, 326, 328, 366, 386, 407, 418, 431, 436, 462, 475, 488, 505, 513, 548, 644, 659, 675, 699, 708, 770, 780, 801, 807, 827], "ζ = 1": [19, 71, 88, 111, 133, 140, 152, 160, 172, 176, 200, 204, 206, 211, 220, 241, 245, 250, 256, 258, 259, 260, 306, 307, 327, 333, 371, 382, 390, 421, 427, 434, 459, 485, 495, 511, 512, 552, 644, 673, 674, 706, 726, 767, 769, 799, 808, 822]}, "(0, 0, ζ)": {"ζ = 0": [0, 0, 0, 59, 108, 113, 133, 136, 144, 155, 190, 192, 209, 226, 234, 235, 236, 242, 267, 281, 285, 290, 298, 311, 312, 363, 386, 388, 422, 424, 437, 442, 453, 462, 472, 495, 502, 507, 643, 659, 670, 675, 693, 769, 803, 805, 815, 832], "ζ = 1/4*": [33, 49, 70, 79, 105, 113, 122, 142, 156, 166, 186, 187, 207, 221, 227, 230, 236, 244, 264, 276, 288, 290, 297, 304, 331, 363, 381, 383, 423, 424, 439, 441, 450, 459, 472, 484, 509, 509, 648, 667, 669, 677, 695, 754, 800, 802, 824, 832], "ζ = 1/2": [70, 70, 76, 76, 117, 117, 137, 137, 171, 171, 183, 183, 206, 206, 223, 223, 238, 238, 269, 269, 292, 292, 298, 298, 356, 356, 373, 373, 425, 425, 441, 441, 451, 451, 475, 475, 512, 512, 658, 658, 679, 679, 720, 720, 800, 800, 831, 831]}}, "density_of_states": {"bin_width_cm-1": 50, "percent_of_modes": [1, 6, 8, 11, 11, 9, 7, 6, 7, 8, 5, 0, 1, 8, 3, 4, 5], "percent_imaginary": "<0.1"}, "mean_frequency_cm-1": null, "zero_point_energy_meV_per_atom": null, "vibrational_entropy_J_per_K_mol_atoms": null, "isochoric_heat_capacity_J_per_K_mol_atoms": null}, "ground_state": {"method": "r²SCAN", "program": "our DFT code", "energy_above_hull_meV_per_atom": 0, "magnetic_order": "none"}, "notes_on_the_results": {"notes": ["The force constants are from frozen waves at 6 distinct wavevectors, on a superlattice that is at least 11 Å across. One more wave was calculated, where the interpolation was imaginary.", "There are imaginary modes at 1 of the 7 wavevectors that were calculated. The lowest calculated mode is 16i cm⁻¹ at q = (0, 1/2, 0). It has 54% of its kinetic energy on Ca, 21% on O, 13% on Ga and 12% on Sb, and moves the atoms mostly along c. Ca moves furthest. So the crystal would probably distort at 0 K, unless zero-point motion prevents it. Heat can make such a structure stable, which harmonic phonons can't show.", "The optical frequencies at Γ are without the shift of the longitudinal modes, which takes none above the highest.", "The sums over the modes don't count as values, since they need every mode to be real. With every imaginary mode taken as a real one of the same size, the sums over the zone give a mean frequency of 376 cm⁻¹, a zero-point energy of 70.0 meV per atom, and at 298 K an entropy of 19.0 and a heat capacity of 18.6 J/(K·mol of atoms). The lowest gap in the spectrum runs from 555 to 643 cm⁻¹.", "The dispersion's lines are in the reciprocal axes of the conventional cell, and run from Γ up to the wave that doubles the primitive cell. A point with * is interpolated, which is least sure for the lowest branches, and can make a real mode imaginary. At ζ = 0 the longitudinal modes have their shift for that direction. A mode with * that lies below the lowest calculated one may be the interpolation's own error. Here the interpolation may well make the lowest modes too soft."]}, "run_times": {"this_property": ["Our DFT code, r²SCAN single point, 2 runs (16 atoms): 23 s (96 k-points) and 46 s (80 k-points) on 4 vCPUs (AMD EPYC).", "Our DFT code, r²SCAN single point, 135 runs: from 8 s (16 atoms, 96 k-points) to 36 s (64 atoms, 20 k-points) on 16 vCPUs (AMD EPYC), summing to 39 min.", "Our DFT code, r²SCAN DFPT permittivity and Born charges with their ground state (16 atoms, 48 k-points, further k-points of its own for the field's response): 63 s on 4 vCPUs (Intel Xeon Platinum 8488C).", "phonopy, phonon spectrum and thermal properties from given force constants (16 atoms): 5 s on 4 vCPUs (AMD EPYC).", "phonopy, phonon density of states from given force constants (16 atoms): 3 s on 4 vCPUs (AMD EPYC).", "phonopy, phonon dispersion from given force constants (16 atoms): 2 s on 4 vCPUs (AMD EPYC).", "Together these used 10 vCPU-hours."]}}